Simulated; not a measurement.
{"formula": "TiCoSb", "space_group": "F-43m", "property": "Mössbauer parameters", "of": {"nucleus": "121Sb"}, "method": {"name": "r²SCAN", "program": "dft", "known_error": "In our tests its isomer shifts missed 16 measured ones by 0.5 mm/s on average, and its quadrupole couplings missed 83 measured ones of various elements, three of them Sb's, by 10% in the median."}, "notes": ["The parameters are for atoms at rest.", "The isomer shift is against InSb, from the density at the nucleus by a straight line that is fitted to measured shifts. In our tests that line put InSb itself at +0.47 mm/s, and not at zero. How well it ranks similar crystals hasn't been tested.", "The values leave out spin–orbit coupling.", "The remaining notes are on the crystal's structure and ground state.", "The gap in r²SCAN is typically 20 to 30% too narrow, by our tests."], "structure": {"cell": {"a": 5.853}, "sites": [["Ti", "4a", 0, 0, 0], ["Co", "4c", 0.25, 0.25, 0.25], ["Sb", "4b", 0.5, 0.5, 0.5]], "relaxed_in": "r²SCAN", "starting_structure": "a calculated one from the Materials Project"}, "values": {"sites": {"Sb": {"isomer_shift_mm_per_s": 3.01, "quadrupole_coupling_mm_per_s": 0}}}, "ground_state": {"method": "r²SCAN", "program": "dft", "energy_above_hull_meV_per_atom": 0, "magnetic_order": "none"}, "notes_on_the_results": {"notes": ["By Löwdin's projections, Sb's valence shell holds 1.53 s and 3.85 p electrons. These counts move charge from anions to cations, so they compare only between sites with like neighbours, and to about 0.03 electron. In a few test crystals an s electron was worth about −19 mm/s of shift, and a p electron +1."]}, "run_times": {"this_property": ["r²SCAN single point with electric field gradients (3 atoms, 9×9×9 k-mesh): 6 s on 4 vCPUs (Intel Xeon).", "r²SCAN single point (3 atoms, 9×9×9 k-mesh): 4 s on 4 vCPUs (Intel Xeon).", "Together these used 40 vCPU-seconds."]}}